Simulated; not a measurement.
{"formula": "Zn2Sn2SbP3", "space_group": "C2", "property": "lattice thermal conductivity", "of": {"temperature_K": 300}, "method": {"name": "the phonons' Boltzmann equation with three-phonon, four-phonon and isotope scattering, and wave-like tunnelling between branches, on forces from r²SCAN+rVV10", "program": "The DFT code, phono3py 4.13 and FourPhonon 1.3, with our own scripts for the force constants", "known_error": "In our test of r²SCAN near 300 K on 44 crystals that are bonded in three dimensions, it lay typically 13% above single crystals' measured values and 50% above polycrystals', and one in ten was off by a factor of 2."}, "notes": ["Sb and P are ordered here on sites with like surroundings, over which a real sample may mix them at random. The conductivity is the ordered model's. Scattering by disorder is left out, so the disordered alloy's may be several times lower, above all where it mixes unlike masses.", "The conductivity is a mean over directions, for the perfect lattice as it is at 0 K, whether or not that survives to this temperature.", "The force constants were fitted to the forces in 178 randomly displaced supercells, with Born charges found by perturbation theory with r²SCAN.", "The strongest bonds set the cubic forces' share, which says little of a loosely held atom.", "The carriers' medians are weighted by the heat that each mode carries, and that of the free path needn't be the product of the other two. These medians follow whichever modes still carry the heat, so more scattering can raise them.", "Branches are counted from the lowest at each wavevector.", "The phonons' mesh has 1,210 wavevectors, and a listed mode's share of the heat is that of all its equivalent wavevectors together. The modes nearest Γ also stand for the longer waves that the mesh misses, so their shares, and those of the lowest frequencies, depend on the mesh.", "The grains' walls are taken to scatter every phonon. The values by axis within one grain have the bulk crystal's tunnelling.", "Wavevectors q are in the reciprocal axes of the conventional cell.", "The values leave out spin–orbit coupling.", "The remaining notes are on the crystal's structure and ground state.", "Without spin–orbit coupling, a narrow gap in r²SCAN+rVV10 of a compound of Sb, Te, Hg or Tl can be too wide as well as too narrow."], "values": {"conductivity_W_per_m_K": 18, "conductivity_by_axis_W_per_m_K": {"a": 18, "b": 18, "c": 20}, "isotopically_pure_conductivity_W_per_m_K": 20, "conductivity_in_100_nm_grains_W_per_m_K": 6.4, "conductivity_by_axis_within_one_100_nm_grain_W_per_m_K": {"a": 6.1, "b": 6.5, "c": 7.0}, "frequency_below_which_heat_is_carried_in_100_nm_grains_cm-1": {"50%": 58, "90%": 120}, "percent_of_heat_by_the_lowest_three_branches_in_100_nm_grains": 62, "lattice_thermal_diffusivity_mm2_per_s": 12, "isochoric_heat_capacity_MJ_per_m3_K": 1.56, "heat_carriers": {"median_free_path_nm": 230, "median_speed_km_per_s": 2.4, "median_lifetime_ps": 97, "percent_of_heat_capacity_that_carries_half_the_heat": 1.0}, "frequency_below_which_heat_is_carried_cm-1": {"50%": 46, "90%": 86}, "percent_of_heat_by_frequency_cm-1": {"0 to 20": 13, "20 to 40": 26, "40 to 60": 41, "60 to 80": 8, "80 to 100": 5, "100 to 120": 3, "over 120": 4}, "percent_of_heat_by_branch": {"1": 31, "2": 28, "3": 25, "4": 2, "5": 2, "6": 2, "7 to 24": 10}, "modes_that_carry_the_most_heat": [{"branch": 3, "at": "q = (0, 1/11, 0)", "equivalent_wavevectors": 2, "frequency_cm-1": 24, "speed_km_per_s": 4.5, "lifetime_ps": 340, "percent_of_heat": 2.3}, {"branch": 3, "at": "q = (0, 1/11, 1/11)", "equivalent_wavevectors": 4, "frequency_cm-1": 39, "speed_km_per_s": 4.8, "lifetime_ps": 160, "percent_of_heat": 2.2}, {"branch": 3, "at": "q = (1/5, 0, 0)", "equivalent_wavevectors": 2, "frequency_cm-1": 26, "speed_km_per_s": 4.4, "lifetime_ps": 270, "percent_of_heat": 1.9}, {"branch": 3, "at": "q = (1/5, 1/11, 0)", "equivalent_wavevectors": 4, "frequency_cm-1": 38, "speed_km_per_s": 4.6, "lifetime_ps": 140, "percent_of_heat": 1.7}, {"branch": 1, "at": "q = (0, 0, 1/11)", "equivalent_wavevectors": 2, "frequency_cm-1": 15, "speed_km_per_s": 2.9, "lifetime_ps": 530, "percent_of_heat": 1.6}, {"branch": 3, "at": "q = (0, 0, 1/11)", "equivalent_wavevectors": 2, "frequency_cm-1": 28, "speed_km_per_s": 4.7, "lifetime_ps": 200, "percent_of_heat": 1.5}, {"branch": 1, "at": "q = (1/5, 0, −1/11)", "equivalent_wavevectors": 2, "frequency_cm-1": 15, "speed_km_per_s": 2.7, "lifetime_ps": 530, "percent_of_heat": 1.4}, {"branch": 1, "at": "q = (1/5, 0, 0)", "equivalent_wavevectors": 2, "frequency_cm-1": 17, "speed_km_per_s": 2.9, "lifetime_ps": 440, "percent_of_heat": 1.3}], "heat_capacity_weighted_anharmonic_linewidth_percent_of_frequency": 0.52, "cubic_forces_at_classical_thermal_displacements_percent_of_harmonic": 18, "four_phonon_percent_of_heat_carrying_phonons_scattering": 14, "tunnelling_percent_of_conductivity": 0}, "structure": {"cell": {"a": 12.957, "b": 5.784, "c": 5.799, "beta": 116.56}, "sites": [["Zn", "4c", 0.1353, 0, 0.8619], ["Sn", "4c", 0.1284, 0.5349, 0.3912], ["Sb", "2a", 0, 0.2332, 0], ["P", "2b", 0, 0.7947, 0.5], ["P", "4c", 0.25, 0.2703, 0.7678]], "relaxed_in": "r²SCAN+rVV10", "starting_structure": "a calculated one from the Open Quantum Materials Database"}, "ground_state": {"method": "r²SCAN+rVV10", "program": "dft", "energy_above_hull_meV_per_atom": 32, "magnetic_order": "none"}, "notes_on_the_results": {"notes": ["The conductivity would be 18% higher without four-phonon scattering, and unchanged in the relaxation-time approximation.", "Our own correction for the longest sound waves, which phono3py's mesh samples poorly, gives 12% of the conductivity.", "By the fitted force constants, the lowest optical mode at Γ is 69 cm⁻¹, with 40% of its kinetic energy on Sn, 29% on Zn and 22% on Sb; and the lowest mode of the waves that double the cell, at q = (1/2, 1/2, 1/2), is 49 cm⁻¹, with 45% of its kinetic energy on Sn, 36% on Sb and 11% on Zn.", "A separate calculation of its harmonic spectrum, by frozen waves, found no imaginary mode at its own wavevectors."]}, "run_times": {"this_property": ["Drawing of randomly displaced supercells: 2 s on 4 vCPUs (AMD EPYC).", "r²SCAN+rVV10 single point, 144 runs: from 7 s (32 atoms, 9 k-points) to 17 s (40 atoms, 12 k-points) on 16 vCPUs (AMD EPYC), summing to 27 min.", "r²SCAN+rVV10 single point, 38 runs (24 atoms): from 15 s (9 k-points) to 21 s (12 k-points) on 4 vCPUs (AMD EPYC), summing to 12 min.", "r²SCAN DFPT permittivity and Born charges with their ground state (8 atoms, 200 k-points, further k-points of its own for the field's response): 2.5 min on 16 vCPUs (AMD EPYC).", "phono3py and FourPhonon, phonon Boltzmann transport with three-phonon scattering and randomly sampled four-phonon processes, after a fit of force constants to given forces (8 atoms, 1,210 three-phonon q-points): 4.9 min on 16 vCPUs (AMD EPYC).", "Together these used 10 vCPU-hours."]}}